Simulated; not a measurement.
{"formula": "Ba3BiSc2O9", "space_group": "P-3m1", "property": "relaxed structure and formation energy", "method": {"name": "r²SCAN", "program": "dft", "known_error": "On oxides and halides in our tests, it missed measured formation enthalpies by 0.07 eV per atom and volumes by 1% on average. Its competing phases and elements may have used any of our builds. Put on one zero, their energies agreed within 0.13 meV per atom in nine of ten, but about one magnetic run in fifty ended in another state."}, "notes": ["A learned potential took the relaxation's first steps, and DFT finished it. No distortion of lower symmetry was looked for, except any that an order of spins or orbitals brings, so the crystal may be unstable against one.", "The values with spin–orbit coupling rest on a further run, with no atom moved and the spins started along c. All the others leave it out. In our tests on four compounds of Pb, formation energies lay 0.12 eV per atom below measured enthalpies on average without the coupling, and 0.03 below with it.", "The hull is built from a list of measured and predicted phases of these elements, in the same method. Most of those were relaxed by a learned potential and then loosely by DFT, which in a few left the potential's cell as it was.", "In our tests the cohesive energies of 22 transition metals missed by 0.4 eV per atom on average, and a compound carries its elements' errors in proportion.", "Without spin–orbit coupling, which lowers free atoms of Tl, Pb, Bi and Po, the cohesive energy is too high.", "The states at the Fermi level are averaged over about 0.1 eV.", "A label such as Ba1 counts that element's sites, in the structure's order.", "Our list of phases has no other structure of this formula, so none was compared.", "r²SCAN can give a metal moments that are too large, or that the real one lacks, and can choose the wrong order."], "caution": "Some of these results are doubtful; see the notes after them.", "values": {"formation_energy_eV_per_atom": -2.799, "energy_above_hull_meV_per_atom": 35, "cohesive_energy_eV_per_atom": 5.6, "band_gap_eV": 0.0, "states_at_fermi_level_per_eV_per_atom": 0.32, "unenhanced_sommerfeld_coefficient_mJ_per_K2_per_mol_of_atoms": 0.74, "density_g_per_cm3": 6.43, "volume_Å3_per_atom": 14.71, "magnetic_order": "ferromagnetic", "kind_of_order_is_decided_in_this_method": false, "net_moment_μB_per_formula_unit": 1.0, "formation_energy_with_spin_orbit_eV_per_atom": -2.768, "band_gap_with_spin_orbit_eV": 0.0, "states_at_fermi_level_with_spin_orbit_per_eV_per_atom": 0.32, "dimensions_of_bonding": 3, "is_polar": false, "nearest_neighbours_Å": {"Bi–O": 2.09, "Sc–O": 2.09, "Ba–O": 2.94}, "neighbours": {"Ba1": "12 O (6 at 2.96 and 6 at 2.97 Å) [BaO₁₂ cuboctahedron]", "Ba2": "12 O (3 at 2.94, 6 at 2.96 and 3 at 2.99 Å) [BaO₁₂ cuboctahedron]", "Bi": "6 O at 2.09 Å [BiO₆ octahedron]", "Sc": "6 O (3 at 2.09 and 3 at 2.11 Å) [ScO₆ octahedron]", "O1": "2 Sc at 2.09 Å (180° apart) and 4 Ba (2 at 2.94 and 2 at 2.96 Å)", "O2": "1 Bi at 2.09 Å, 1 Sc at 2.11 Å (Bi–O–Sc 180°) and 4 Ba (2 at 2.96, 1 at 2.97 and 1 at 2.99 Å)"}, "shortest_distances_of_other_pairs_Å": {"Ba–Sc": 3.59, "Ba–Bi": 3.64}, "lowest_mixture_of_other_formulas": [{"formula": "Ba2BiScO6", "space_group": "Fm-3m", "share_of_atoms": 0.667, "formation_energy_eV_per_atom": -2.677, "structure_is_from": "Alexandria"}, {"formula": "BaSc2O4", "space_group": "C2/c", "share_of_atoms": 0.233, "formation_energy_eV_per_atom": -3.602, "structure_is_from": "the Materials Project"}, {"formula": "BaO2", "space_group": "I4/mmm", "share_of_atoms": 0.1, "formation_energy_eV_per_atom": -2.087, "structure_is_from": "the Materials Project"}], "energy_above_that_mixture_meV_per_atom": 35}, "structure": {"cell": {"a": 5.917, "c": 7.278}, "sites": [["Ba", "1a", 0, 0, 0], ["Ba", "2d", "1/3", "2/3", 0.3289], ["Bi", "1b", 0, 0, 0.5], ["Sc", "2d", "1/3", "2/3", 0.8353], ["O", "3e", 0.5, 0, 0], ["O", "6i", 0.1661, 0.8339, 0.6662]], "relaxed_in": "r²SCAN", "before_relaxation": {"source": "a calculated one from the Alexandria database", "space_group": "P-3m1", "cell": {"a": 5.993, "c": 7.36}, "sites": [["Ba", "1a", 0, 0, 0], ["Ba", "2d", "1/3", "2/3", 0.3289], ["Bi", "1b", 0, 0, 0.5], ["Sc", "2d", "1/3", "2/3", 0.8398], ["O", "3e", 0.5, 0, 0], ["O", "6i", 0.167, 0.833, 0.6675]]}}, "notes_on_the_results": {"notes": ["Through its 12 O, Ba1 shares faces with 6 Ba, 2 Bi and 6 Sc, and corners with 12 Ba. Through its 12 O, Ba2 shares faces with 6 Ba, 3 Bi and 5 Sc, and corners with 12 Ba. Through its 6 O, Bi shares faces with 8 Ba, and corners with 6 Sc. Through its 6 O, Sc shares faces with 8 Ba, and corners with 3 Bi and 3 Sc (Sc–O–Sc 180°).", "The formation energy is relative to bcc Ba, rhombohedral Bi, hcp Sc (ferromagnetic in r²SCAN, unlike the real metal; the moments lower that metal by about 40 meV per Sc atom) and O₂ molecules.", "The magnetic order is undecided, since the lowest states are too close to rank with confidence.", "Its Fermi level lies about 0.3 eV below a gap of about 2.7 eV, with 1 hole between them for every 15 atoms. The crystal's carriers and moments are those of holes in its anions' p bands. A functional without exact exchange spreads such holes too far, and so can a hybrid on the same symmetric structure. A real crystal would probably trap them, on single anions or in bonds between two, and not be a magnetic metal."]}, "run_times": {"relaxation_and_ground_state": ["The learned potential PET-MAD, first guess at the structure, which DFT may not use (15 atoms): 11 s on 4 vCPUs (Intel Xeon).", "r²SCAN single point, 3 runs (15 atoms): from 12 s (4×4×4 k-mesh, spin-polarised) to 15 s (144 k-points, spin-polarised, light settings) on 4 vCPUs (AMD EPYC), summing to 39 s.", "r²SCAN single point, 9 runs (spin-polarised): from 13 s to 50 s (both of those: 30 atoms, 72 k-points, light settings) on 16 vCPUs (AMD EPYC), summing to 3.7 min.", "r²SCAN relaxation (15 atoms, 240 k-points, spin-polarised, 6 steps): 19 s on 16 vCPUs (AMD EPYC).", "r²SCAN single point with band energies, 2 runs (15 atoms, 486 k-points, spin-polarised): 22 s (bands at 70 k-points) and 23 s (bands at 117 k-points) on 16 vCPUs (AMD EPYC).", "r²SCAN single point with density of states (15 atoms, 100 k-points, 800-point k-mesh for the density of states, spin-polarised): 17 s on 16 vCPUs (AMD EPYC).", "r²SCAN+SOC single point with density of states (15 atoms, 100 k-points, 800-point k-mesh for the density of states): 36 s on 16 vCPUs (AMD EPYC).", "Together these used 94 vCPU-minutes."]}}